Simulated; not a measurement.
{"material": "amorphous In₇₃W₁₇Al₁₀ oxide", "nominal_atomic_percent": {"Al": 3.63, "In": 26.5, "O": 63.7, "W": 6.17}, "how_its_cells_were_made": "The learned potential PET-MAD-S 1.6 cooled 6 melts of about 100 atoms (starting temperature 3000 to 3400 K) at 65 to 75 K/ps, with its pressure corrected to DFT's, to 45% of their starting temperature, and then to 300 K in a few ps. VASP, in r²SCAN+rVV10 without spin, then relaxed each glass's atoms and volume at 0 K. Springs kept the hot anions from pairing. So fast a quench leaves more disorder than a real glass has, and the composition may really crystallise or unmix.", "cell": "Number 4 of 5. One cell's values scatter about the glass's.", "atoms_in_the_cell": {"Al": 3, "In": 27, "O": 66, "W": 7}, "structure": {"method": "A learned potential's quench, last relaxed in r²SCAN+rVV10 by our DFT code.", "cubic_cell_side_angstrom": 11.127, "positions_angstrom": {"Al": [[8.63, 1.71, 2.33], [3.0, 4.41, 7.6], [1.86, 10.97, 1.53]], "In": [[3.95, 8.04, 1.65], [9.51, 7.33, 1.65], [3.62, 10.31, 4.16], [6.52, 4.65, 2.03], [9.19, 4.53, 3.9], [1.39, 4.84, 10.07], [3.24, 4.82, 2.15], [0.89, 2.41, 7.34], [3.27, 2.12, 10.45], [1.04, 8.06, 10.78], [10.0, 10.4, 0.09], [8.82, 4.51, 10.34], [4.93, 4.95, 10.37], [9.39, 8.11, 5.15], [5.51, 1.64, 2.73], [0.97, 7.66, 3.29], [0.15, 2.47, 1.12], [6.44, 7.38, 3.68], [7.7, 10.85, 5.28], [5.05, 4.06, 5.09], [7.02, 7.87, 10.89], [3.95, 7.65, 9.01], [0.19, 5.86, 6.19], [9.67, 7.35, 8.87], [10.83, 10.65, 3.96], [6.55, 1.92, 10.83], [7.25, 10.1, 2.34]], "O": [[4.77, 1.82, 0.76], [8.55, 2.43, 10.18], [10.47, 8.87, 9.95], [8.45, 9.1, 0.89], [7.33, 2.89, 2.73], [10.56, 6.23, 4.23], [8.56, 5.44, 8.41], [1.01, 0.31, 7.52], [2.24, 8.95, 8.53], [8.18, 0.22, 7.39], [3.92, 3.0, 7.05], [10.15, 0.4, 9.43], [3.46, 1.3, 3.83], [10.02, 2.47, 7.73], [3.02, 4.21, 0.15], [1.75, 1.23, 0.41], [7.66, 8.9, 4.1], [8.72, 6.56, 10.92], [5.12, 6.06, 4.43], [6.03, 8.38, 1.69], [3.36, 5.55, 8.91], [0.8, 1.96, 5.25], [0.48, 6.49, 9.36], [7.33, 4.43, 4.97], [4.2, 7.87, 6.88], [7.8, 8.71, 8.97], [1.87, 7.15, 5.43], [9.89, 3.05, 2.7], [7.99, 6.1, 2.72], [7.66, 6.86, 6.07], [4.95, 5.87, 1.29], [6.54, 9.66, 6.63], [5.56, 0.65, 7.85], [4.44, 8.37, 4.22], [5.72, 6.79, 9.76], [3.44, 10.6, 6.31], [5.22, 9.46, 9.14], [0.38, 6.9, 1.35], [3.07, 7.73, 10.94], [7.33, 0.24, 9.66], [10.79, 3.98, 10.89], [2.08, 3.14, 8.94], [2.79, 3.74, 4.59], [1.02, 0.82, 2.86], [8.75, 0.41, 3.57], [1.59, 3.4, 2.43], [6.84, 4.16, 0.01], [9.82, 1.0, 1.15], [3.7, 5.4, 6.23], [1.33, 4.43, 6.96], [1.56, 9.58, 4.08], [10.29, 7.45, 6.9], [9.71, 10.11, 5.62], [0.74, 9.79, 0.94], [10.2, 8.67, 3.2], [5.91, 2.19, 5.66], [2.82, 6.71, 2.93], [7.2, 0.8, 1.41], [6.11, 4.61, 7.16], [7.41, 2.66, 7.94], [9.5, 4.6, 6.07], [4.84, 3.68, 3.01], [3.29, 0.43, 9.1], [5.11, 2.93, 9.39], [3.37, 10.11, 1.99], [5.84, 10.99, 3.8]], "W": [[8.93, 1.4, 8.64], [5.67, 2.37, 7.48], [1.96, 2.33, 3.93], [2.53, 10.59, 7.85], [6.71, 10.07, 8.37], [7.78, 5.19, 6.68], [3.68, 7.06, 5.42]]}}, "density": {"method": "The volume that VASP's r²SCAN+rVV10 gave after the learned potential's quench.", "known_error": "It was 4% from the measured density (root mean square) in 45 oxide glasses and dense films.", "g_per_cm3": 6.66}, "thermal_conductivity": {"method": "Calculated by the harmonic theory of Allen and Feldman, in r²SCAN+rVV10 without spin, by our plane-wave PAW DFT code. That relaxed the cell's atoms again at its volume, to 0.003 eV/Å, and found its force constants by perturbation theory, at 500 eV and Γ. They were interpolated to 4×4×4 wavevectors, with the long-ranged forces of the Born charges. A mode's diffusivity sums its couplings to the others by the heat flux, and we gave that sum's delta function a Gaussian's standard deviation of 1 meV, which is four spacings of the lower half of the modes. The modes have Bose–Einstein statistics, and the structure is frozen at every temperature. Anharmonicity, the long free paths of sound waves, any electrons' heat and a film's interfaces are left out.", "known_error": "It usually reads low, and it failed its check on films. For about 55 bulk oxide glasses at room temperature, it gave a median 0.8 of the measured value, and 0.65 to 1.1 for eight in ten. About a quarter of those were measured as diffusivities, which we multiplied by our own heat capacities. For 19 oxide and nitride films the median was 0.8 too, but that range was 0.5 to 1.6, and it predicted the changes between one laboratory's films no better than assuming none. In–Zn and In–Ga–Zn oxides read 0.45 to 0.75, and no oxide of Hf or Zr could be checked. Other temperatures are nearly unchecked, and the cold values can be much lower still, as Si₃N₄'s was at 100 K.", "at_300_k_w_per_m_k": 0.668, "along_x_y_and_z_at_300_k_w_per_m_k": [0.679, 0.686, 0.639], "by_temperature_w_per_m_k": {"100 K": 0.379, "150 K": 0.494, "200 K": 0.573, "250 K": 0.629, "300 K": 0.668, "400 K": 0.717, "500 K": 0.744, "600 K": 0.761}}, "dielectric_response": {"method": "Perturbation theory in r²SCAN+rVV10 by our DFT code, on a shifted 2×2×2 mesh, with the ions' part from the harmonic modes at Γ. One soft mode can dominate that part in a cell.", "known_error": "These weren't themselves checked against measurements. In 356 oxide cells both constants were a median 2% above those of a method in VASP, whose static constant erred by about 25% against measured oxides. That one was 1.6 to 1.8 times too high for five of nine films with much La or Zr, and only 0.4 to 0.6 of the four highest measured constants, those of Nb₂O₅, SrTa₂O₆, LaLuO₃ and a bismuth borate.", "electronic_dielectric_constant": 4.21, "static_dielectric_constant": 14.5, "mean_born_charges_e": {"Al": 2.95, "In": 3.37, "O": -2.09, "W": 5.46}}, "notes_on_the_results": {"remarks": ["One melt gave no relaxation. The relaxation stalled."]}, "run_times": ["r²SCAN+rVV10 relaxation, perturbation theory with a field and Allen–Feldman sums in our DFT code (103 atoms): 720 s on 16 vCPUs (AMD EPYC)."]}